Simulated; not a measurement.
{"formula": "Cs4N2Br3", "space_group": "C2/c", "property": "electric field gradients and quadrupole couplings", "method": {"name": "r²SCAN+rVV10", "program": "dft", "known_error": "In our tests on 74 crystals, none a known magnet or with a U, 83 quadrupole couplings lay typically 10% from the measured ones, but small ones can be far off, and in four salts with nearly degenerate d orbitals Fe's Mössbauer splittings were mostly 1.6 to 3 times too large."}, "notes": ["The gradients are for atoms at rest. Vzz is the tensor's principal value of largest size. A coupling is the size of eQVzz/h, for the isotope's tabulated quadrupole moment Q (Stone, IAEA, INDC(NDS)-0833, 2021). A site's number counts its element's sites in the structure's order.", "The gradients are those of the magnetic state, whose order, uneven filling of the orbitals or slight distortion can give a site a gradient or an asymmetry that the structure's symmetry forbids. Where it makes a site's atoms differ, the largest is given. An NQR line leaves out the hyperfine field of that order, which would split it.", "The remaining notes are on the crystal's structure and ground state.", "r²SCAN+rVV10 can choose the wrong magnetic order, or give one to a crystal that really has none."], "caution": "Some of these results are doubtful; see the notes after them.", "values": {"sites": {"Cs1": {"Vzz_1e21_V_per_m2": 5.68, "asymmetry": 0.61, "isotope": "133Cs", "quadrupole_coupling_size_MHz": 0.471, "highest_NQR_line_MHz": 0.097}, "Cs2": {"Vzz_1e21_V_per_m2": 5.04, "asymmetry": 0.91, "isotope": "133Cs", "quadrupole_coupling_size_MHz": 0.418, "highest_NQR_line_MHz": 0.082}, "N": {"Vzz_1e21_V_per_m2": 9.48, "asymmetry": 0.08, "isotope": "14N", "quadrupole_coupling_size_MHz": 4.69, "highest_NQR_line_MHz": 3.61}, "Br1": {"Vzz_1e21_V_per_m2": 1.65, "asymmetry": 0.29, "Vzz_axis": "at 89° to its shortest bond (to Cs)", "isotope": "79Br", "quadrupole_coupling_size_MHz": 12.3, "highest_NQR_line_MHz": 6.26}, "Br2": {"Vzz_1e21_V_per_m2": -2.17, "asymmetry": 0.65, "Vzz_axis": "towards a neighbouring N", "isotope": "79Br", "quadrupole_coupling_size_MHz": 16.2, "highest_NQR_line_MHz": 8.67}}}, "structure": {"cell": {"a": 16.993, "b": 9.186, "c": 9.488, "beta": 98.9}, "sites": [["Cs", "8f", 0.0472, 0.2201, 0.0249], ["Cs", "8f", 0.2169, 0.4599, 0.3154], ["N", "8f", 0.229, 0.2704, 0.039], ["Br", "4e", 0, 0.5179, 0.25], ["Br", "8f", 0.1341, 0.1006, 0.3804]], "relaxed_in": "r²SCAN+rVV10", "starting_structure": "a calculated one from the Alexandria database"}, "ground_state": {"method": "r²SCAN+rVV10", "program": "dft", "energy_above_hull_meV_per_atom": 70, "magnetic_order": "ferromagnetic", "kind_of_order_is_decided_in_this_method": false}, "notes_on_the_results": {"notes": ["By Löwdin's projections, Br1's p orbital along the axis of Vzz holds 1.82 electrons, and the two across it 1.82 each on average; Br2's p orbital along the axis of Vzz holds 1.82 electrons, and the two across it 1.82 each on average. These counts move charge from anions to cations, so they compare only between sites with like neighbours, and to about 0.03 electron. In our tests an imbalance of under 0.2 electron followed the gradient poorly.", "Where the asymmetry is near 1, Vzz's sign and axis say little.", "The remaining notes are on the crystal's structure and ground state.", "The magnetic order is undecided, since a rougher run with opposed spins, which are slight within the atomic spheres, ended near or below parallel spins and wasn't followed up.", "Where a spin is spread over several atoms, as here, the gap in r²SCAN+rVV10 was typically about half of HSE06's in our tests."]}, "run_times": {"this_property": ["r²SCAN+rVV10 single point with electric field gradients (18 atoms, 50 k-points, spin-polarised): 23 s on 16 vCPUs (AMD EPYC).", "r²SCAN+rVV10 single point (18 atoms, 50 k-points, spin-polarised): 31 s on 16 vCPUs (AMD EPYC).", "Together these used 14 vCPU-minutes."]}}